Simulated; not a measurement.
{"formula": "Cu3VS4", "space_group": "P-43m", "property": "the optical frequencies, with the atoms that move in each", "method": {"name": "lattice dynamics at Γ, starting from the crystal as relaxed in SCAN", "program": "VASP 6.6.1", "run_in": "SCAN", "as_run": ["VASP calculated the vibrations at Γ from displacements in SCAN, for the relaxed crystal."], "in_general": "The harmonic frequencies at the zone centre of the primitive cell are calculated in the ground state's own method and magnetic order, for a metal or an insulator. They leave out the longitudinal shift, anharmonicity and the rest of the zone, so they can't show that a crystal is stable. Against 15 or more crystals' measurements, r²SCAN's and HSE06's highest frequency was typically 2 or 3% off, more if soft. Our DFT code gives the force constants, or VASP the forces on displaced atoms, from which our own scripts take them. The scripts impose the crystal's symmetry and the acoustic sum rule, and find the modes."}, "notes": ["VASP calculated the vibrations at Γ from displacements in SCAN, for the relaxed crystal."], "values": {"lowest_optical_vibration_at_Γ_in_cm⁻¹": 97, "highest_vibration_at_Γ_without_the_longitudinal_shift_in_cm⁻¹": 455}, "structure": {"cell": {"a": 5.356}, "sites": [["Cu", "3c", 0, 0.5, 0.5], ["V", "1b", 0.5, 0.5, 0.5], ["S", "4e", 0.2628, 0.2628, 0.2628]], "relaxed_in": "SCAN", "starting_structure": "a measured one from the Crystallography Open Database"}, "notes_on_the_results": {"notes": ["Optical vibrations at Γ in cm⁻¹, each with the element that has the largest share of its kinetic energy: 97 (×3, 85% Cu), 161 (×3, 92% Cu), 213 (×3, 39% Cu), 274 (×3, 85% S), 295 (×3, 82% S), 315 (×2, 100% S), 398 (100% S), 455 (×3, 50% V). In a polar crystal these are the transverse frequencies.", "Each element's frequency in cm⁻¹, if one of its atoms moved in every primitive cell, all in step, with the other atoms held, as a root mean square over sites and directions: Cu 162, V 347 and S 304. The root mean square of all the frequencies at Γ, with the three acoustic ones as zero, is 267 cm⁻¹."]}, "run_times": {"this_calculation": ["VASP, SCAN forces in one displaced cell for Γ phonons, 8 runs (8 atoms, 5×5×5 k-mesh): 84 s to 2.0 min each on 16 vCPUs, summing to 14 min."]}}